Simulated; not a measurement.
{"material": "amorphous Si₅₀Te₅₀ oxide", "nominal_atomic_percent": {"O": 66.67, "Si": 16.67, "Te": 16.67}, "how_its_cells_were_made": "The learned potential PET-MAD-S 1.6 cooled 6 melts of about 102 atoms (starting temperature 3400 to 4100 K) at 74 to 89 K/ps, with its pressure corrected to DFT's, to 45% of their starting temperature, and then to 300 K in a few ps. VASP, in r²SCAN+rVV10 without spin, then relaxed each glass's atoms and volume at 0 K. Springs kept the hot anions from pairing. So fast a quench leaves more disorder than a real glass has, and the composition may really crystallise or unmix.", "cells": 6, "density": {"method": "The volume that VASP's r²SCAN+rVV10 gave after the learned potential's quench.", "known_error": "It was 4% from the measured density (root mean square) in 45 oxide glasses and dense films.", "g_per_cm3": 4.12}, "thermal_conductivity": {"method": "Calculated by the harmonic theory of Allen and Feldman, in r²SCAN+rVV10 without spin, by our plane-wave PAW DFT code. That relaxed each cell's atoms again at its volume, to 0.003 eV/Å, and found its force constants by perturbation theory, at 500 eV and Γ. They were interpolated to 4×4×4 wavevectors, with the long-ranged forces of the Born charges. A mode's diffusivity sums its couplings to the others by the heat flux, and we gave that sum's delta function a Gaussian's standard deviation of 1.2 meV, which is four spacings of the lower half of the modes. The modes have Bose–Einstein statistics, and the structure is frozen at every temperature. Anharmonicity, the long free paths of sound waves, any electrons' heat and a film's interfaces are left out.", "known_error": "It usually reads low, and it failed its check on films. For about 55 bulk oxide glasses at room temperature, it gave a median 0.8 of the measured value, and 0.65 to 1.1 for eight in ten. About a quarter of those were measured as diffusivities, which we multiplied by our own heat capacities. For 19 oxide and nitride films the median was 0.8 too, but that range was 0.5 to 1.6, and it predicted the changes between one laboratory's films no better than assuming none. In–Zn and In–Ga–Zn oxides read 0.45 to 0.75, and no oxide of Hf or Zr could be checked. Other temperatures are nearly unchecked, and the cold values can be much lower still, as Si₃N₄'s was at 100 K.", "numerical_tests": "In tests on three to fourteen oxide cells each, other k-points, a higher cutoff or HSE06 moved the value at 300 K by under 2%. Twice the atoms moved Al₂O₃'s by 2%, and SiO₂'s by −1 ± 8%. VASP's force constants, with our own sum, agreed within 3% in two cells.", "cautions": ["Some of these results are doubtful; see the notes after them."], "at_300_k_w_per_m_k": 0.59, "its_standard_error_over_the_cells": 0.01, "by_cell_at_300_k_w_per_m_k": {"1": 0.588, "2": 0.567, "3": 0.552, "4": 0.591, "5": 0.61, "6": 0.632}, "thermal_diffusivity_at_300_k_mm2_per_s": 0.306, "by_temperature_w_per_m_k": {"100 K": 0.336, "150 K": 0.438, "200 K": 0.506, "250 K": 0.554, "300 K": 0.59, "400 K": 0.639, "500 K": 0.669, "600 K": 0.688}, "notes_on_the_results": {"cautions": ["In cells 1, 3 and 5, some interpolated modes away from Γ are imaginary, and are left out."]}}, "minimum_thermal_conductivity": {"method": "Cahill and Pohl's formula, for comparison, with the speeds of sound from Voigt's averages of VASP's r²SCAN+rVV10 elastic constants. For those a learned potential proposed how the ions follow a strain.", "known_error": "For about 75 oxides and nitrides, the value at 300 K was a median 1.0 times the measured one, and 0.7 to 1.6 for eight in ten. Such cells' Young's moduli average about a fifth under the measured ones, so the speeds are probably a tenth low.", "longitudinal_and_transverse_speeds_km_per_s": [3.96, 2.31], "at_300_k_w_per_m_k": 0.74, "at_high_temperature_w_per_m_k": 0.79}, "thermodynamics": {"method": "Our harmonic sums over the same r²SCAN+rVV10 modes of our DFT code, at constant volume.", "known_error": "They weren't checked against measurements. They leave out anharmonicity, expansion, the glass transition and the configurational entropy.", "heat_capacity_j_per_g_k": {"100 K": 0.203, "150 K": 0.294, "200 K": 0.366, "250 K": 0.422, "300 K": 0.468, "400 K": 0.532, "500 K": 0.574, "600 K": 0.601}, "vibrational_entropy_at_300_k_j_per_k_and_mole_of_atoms": 19.1, "zero_point_energy_mev_per_atom": 82.7}, "vibrations": {"method": "Our sums over the same harmonic r²SCAN+rVV10 modes and Allen–Feldman diffusivities of our DFT code, with the cells pooled. A participation ratio is 1 where all atoms share a mode's energy equally.", "known_error": "They weren't checked against measurements. In four cells of various glasses, VASP's wavenumbers agreed within about 5 cm⁻¹ (root mean square). So small a cell describes the lowest band poorly, and overstates a localised mode's participation ratio.", "columns": ["per cent of the modes", "their mean diffusivity in mm²/s", "per cent of the conductivity at 300 K", "their mean participation ratio at Γ", "per cent of the infrared intensity at Γ, by the Born charges of every cell"], "by_wavenumber_per_cm": {"0 to 100": [11.3, 0.525, 28.0, 0.27, 1.0], "100 to 200": [15.6, 0.363, 25.8, 0.38, 3.7], "200 to 300": [14.6, 0.312, 19.3, 0.39, 7.8], "300 to 400": [12.8, 0.256, 12.5, 0.37, 8.5], "400 to 500": [9.9, 0.19, 6.2, 0.29, 8.7], "500 to 600": [7.0, 0.121, 2.3, 0.18, 7.1], "600 to 700": [5.8, 0.156, 2.0, 0.15, 8.9], "700 to 800": [5.7, 0.131, 1.3, 0.14, 8.3], "800 to 900": [4.2, 0.09, 0.5, 0.09, 9.6], "900 to 1000": [5.7, 0.169, 1.0, 0.13, 18.1], "1000 to 1100": [4.6, 0.224, 0.8, 0.13, 12.7], "1100 to 1200": [2.4, 0.121, 0.2, 0.06, 5.1], "1200 to 1300": [0.3, 0.047, 0.0, 0.02, 0.7]}}, "dielectric_response": {"method": "Perturbation theory in r²SCAN+rVV10 by our DFT code, on a shifted 2×2×2 mesh, with the ions' part from the harmonic modes at Γ. One soft mode can dominate that part in a cell, so these are medians over every cell.", "known_error": "These weren't themselves checked against measurements. In 356 oxide cells both constants were a median 2% above those of a method in VASP, whose static constant erred by about 25% against measured oxides. That one was 1.6 to 1.8 times too high for five of nine films with much La or Zr, and only 0.4 to 0.6 of the four highest measured constants, those of Nb₂O₅, SrTa₂O₆, LaLuO₃ and a bismuth borate.", "electronic_dielectric_constant": 3.33, "static_dielectric_constant": 11.8, "mean_born_charges_e": {"O": -1.92, "Si": 3.57, "Te": 4.07}}, "run_times": ["r²SCAN+rVV10 relaxation, perturbation theory with a field and Allen–Feldman sums in our DFT code, 6 runs (102 atoms): 599 to 746 s each on 16 vCPUs (AMD EPYC)."]}